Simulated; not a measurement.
{"formula": "Cs2RbBi", "space_group": "P6_3/mmc", "property": "refractive index and optical absorption", "method": {"name": "r²SCAN with spin–orbit coupling, by independent particles, with the shift that would give HSE06's gap without the coupling, and without excitons, local fields or phonons", "program": "dft"}, "notes": ["Optical spectrum by independent particles, in the DFT code with r²SCAN and spin–orbit coupling, on the structure that r²SCAN+rVV10 relaxed, without excitons, local fields or phonons. Each transition is smeared by 0.1 eV, which limits how well an onset is placed.", "The remaining notes are on the crystal's structure and ground state.", "Without spin–orbit coupling, the gap in r²SCAN+rVV10 of a compound of Pb, Bi or Po can be far wider than the real one, as it is in PbTe and Bi₂Te₃.", "With spin–orbit coupling a gap in r²SCAN+rVV10 is usually too narrow, so it needn't be nearer the real one than the gap without."], "caution": "Some of these results are doubtful; see the notes after them.", "structure": {"cell": {"a": 6.466, "c": 11.914}, "sites": [["Cs", "4f", "1/3", "2/3", 0.5841], ["Rb", "2b", 0, 0, 0.25], ["Bi", "2c", "1/3", "2/3", 0.25]], "relaxed_in": "r²SCAN+rVV10", "starting_structure": "a calculated one, made by putting other elements into a structure from the Materials Project or the Crystallography Open Database and relaxing it with the learned potential PET-OMat"}, "values": {"refractive_index_at_589_nm": null, "onset_of_direct_absorption_at_1_per_μm_eV": null}, "ground_state": {"method": "r²SCAN+rVV10", "program": "dft", "energy_above_hull_meV_per_atom": 15, "magnetic_order": "none"}, "notes_on_the_results": {"notes": ["Since the unshifted direct gap with the coupling is so narrow, none of the figures in these notes is given as a value.", "Every transition is moved up by 0.13 eV, which without the coupling would make the least direct gap 0.58 eV, as in HSE06. The coupling narrows r²SCAN's least direct gap by 0.39 eV, to 0.06 eV, which the shift makes 0.19 eV. It narrows r²SCAN's band gap by 0.19 eV, and the same change turns the 0.36 eV in HSE06 into 0.17 eV.", "Averaged over polarisations, absorption reaches 1 per μm (10⁴ cm⁻¹) at 0.47 eV, which is 0.30 eV above the band gap of 0.17 eV, and 10 per μm at 1.27 eV. At 589 nm (2.10 eV) it is 7.2 per μm. The value at 589 nm is rough: near that height above the edge, a sum on this k-mesh without the coupling is up to 20% off the converged absorption. The absorption that is given below without the coupling is the converged one.", "Some polarisation reaches 1 per μm at 0.39 eV, and at 0.55 eV all of them do, a spread of 0.16 eV. By axis, it is first reached at 0.55 eV across c and 0.39 eV along c.", "Up to 7 eV, the mean ε₂, smoothed by 0.1 eV, has peaks of 8.4 at 1.4 eV, 6.4 at 1.9 eV and 8.5 at 2.9 eV.", "With the ions held, the mean permittivity is 8.81 in the static limit, for a long-wave index of 2.97 and a birefringence of 0.149. At 589 nm the mean refractive index is 2.08 (2.06 across c and 2.13 along c), with a birefringence of 0.064. That photon's energy lies above the direct gap, so the index there is the real part of a complex one, and can change fast with the wavelength. The mean index doesn't rise from 656 nm to 486, where it is 2.60 and 2.43, so it has no Abbe number.", "Sunlight (AM1.5G) offers 69.0 mA/cm² above the band gap of 0.17 eV, of which a film 500 nm thick on a mirror, with no reflection at its front, absorbs 65.6. With only the radiative loss of a perfect absorber with that gap, the film's efficiency would be 0.8%.", "Without the coupling, by the same functional and shift, absorption would reach 1 per μm at 0.76 eV, which is 0.40 eV above its band gap of 0.36 eV; the spread between polarisations would be 0.26 eV; at 589 nm the absorption would be 13 per μm and the index 2.21; the film's efficiency would be 6.5%.", "The shift exceeds the unshifted direct gap with the coupling, so the strength of the absorption near the edge is uncertain. With the coupling the unshifted direct gap is under 0.15 eV. In this sum one k-point at so narrow a gap stands for its whole cell of the mesh, or is missed, so the absorption near the edge and the permittivity can be out several times over.", "The remaining notes are on the crystal's structure and ground state.", "Spin–orbit coupling takes the ground state's density of states at the Fermi level from 0.00 to 0.95 per eV per atom."], "on_the_method": {"known_error": "Our tests don't cover a spectrum that fails its checks."}}, "run_times": {"this_property": ["r²SCAN single point, 2 runs (8 atoms): 10 s (32 k-points) and 18 s (144 k-points) on 4 vCPUs (Intel Xeon).", "r²SCAN single point with band energies, 2 runs (8 atoms, 75 k-points): 15 s (bands at 18 k-points) and 32 s (bands at 56 k-points) on 4 vCPUs (Intel Xeon).", "HSE06 single point with band energies, 2 runs (8 atoms, 75 k-points): 22 s (bands at 3 k-points) and 43 s (bands at 5 k-points) on 16 vCPUs.", "r²SCAN+SOC single point with band energies (8 atoms, 75 k-points, with a search for the band edges over many further k-points): 7 s on 16 vCPUs (AMD EPYC).", "r²SCAN+SOC ground state and band symmetries (8 atoms, 4×4×4 k-mesh): 41 s on 16 vCPUs (AMD EPYC).", "r²SCAN+SOC single point with independent-particle optics (8 atoms, 75 k-points, 4,800-point k-mesh for the optics, 224 bands): 8.7 min on 16 vCPUs (Intel Xeon).", "r²SCAN single point with independent-particle optics (8 atoms, 75 k-points, 4,800-point k-mesh for the optics, 112 bands): 48 s on 16 vCPUs (AMD EPYC).", "r²SCAN single point with independent-particle optics (8 atoms, 108 k-points, 112 bands, k·p interpolation between the k-points): 72 s on 4 vCPUs (Intel Xeon).", "Together these used 3.2 vCPU-hours."]}}